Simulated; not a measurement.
{"fragment": "HfCp2Cl", "formula": "HfC10H10Cl", "abbreviations": {"Cp": "cyclopentadienyl, C5H5"}, "face": "HfSi(210)", "about": "Part of a network of reactions for the thermal atomic layer deposition of HfSi on itself. The slab was cut from the crystal at rev-vdW-DF2's lattice (a = 6.878, b = 3.778, c = 5.234 Å), and is 6.0 Å thick, with its lowest 42% of atoms held and Si outermost. In rev-vdW-DF2 it had the lowest surface energy of 39 endings of 9 low-index faces that aren't polar, each in its smallest cell, at chemical potentials midway between those of the film's equilibria with its two neighbouring solids. In rev-vdW-DF2's tests of this slab with Cl, CO and an adatom, a finer k-mesh than the energies' moved an energy of adsorption by up to 0.004 eV (0.2%), a wider cell (where the site was the same) by 0.009 eV (0.5%), and more held layers by 0.07 eV (4.1%), where the percentages are of those energies' mean size.", "method": "Plane-wave PAW DFT. rev-vdW-DF2 made the structures and vibrations, from starts that learned potentials proposed, and r²SCAN+rVV10, optB88-vdW and RPBE are single points on those structures. optB88-vdW is close kin to rev-vdW-DF2, so their agreement shows little, and RPBE has no dispersion, so it binds large fragments too weakly. A star marks what is adsorbed. Each fragment is alone in its cell on a clean face, where a film that grows is crowded and rough. Energies are electronic, with no zero-point energy unless they say so. The slab is Hf48Si48, with its lowest 40 atoms held, in a cell of 2.14 nm² by 25 Å, with a dipole correction. Its k-mesh is 2×2 shifted for structures and 2×2 shifted for energies, which are extrapolated from a Gaussian smearing of 0.2 eV. Each energy had a search for lower electronic states. rev-vdW-DF2's also tested for a magnet, and the other methods have spin only where it found one. Free molecules and solids were relaxed in rev-vdW-DF2 too, in cells and meshes of their own, and each method has one cutoff for them and the slab. Atoms count as bonded within 1.22 times the sum of their covalent radii plus 0.1 Å, and hollows of different stacking aren't told apart. Wavenumbers are with the slab held still, so by the reduced mass the stretch of a bond to one of its atoms is too low, by up to about half where that atom is much the lighter.", "search": "The learned potential PET-MAD relaxed 112 starts, which were made by docking it at random sites. It then tried 96 changes to the lowest. Another learned potential relaxed 144 more starts. DFT relaxed 4 of the proposed structures.", "known_errors": ["Against 9 binding energies of H, O and small molecules on Ru, Rh and Ir, derived from measurements, the mean absolute error was 0.33 eV (29% of the mean size) in rev-vdW-DF2, 0.49 (43%) in r²SCAN+rVV10, 0.33 (29%) in optB88-vdW and 0.29 (25%) in RPBE. In rev-vdW-DF2, all of them were too strong. RPBE's error is mostly that of NH₃ and two alkanes, which it binds too weakly or not at all. In rev-vdW-DF2, 7 differences between them of over 0.2 eV (0.61 on average) were 25% off, and 100% had the right sign. So rev-vdW-DF2 missed our pass mark (0.2 eV and 25%, with differences under 50% off and 85% right in sign). Trends between faces are barely tested. No measured case had a halogen, a precursor or a large ligand, or was on Mo or a compound.", "In all 26 whole reactions that were checked against tabulated enthalpies (of metal halides, carbonyls and RuO₄), all four methods put the way from the gaseous precursor to the film too far uphill, by a mean 1.6 to 1.9 eV a molecule (47% to 57% of the mean size). Their spread doesn't show this error, and how it's shared among the steps is unknown.", "A random 75 early fragments were searched again, about three times as hard and from another seed. In rev-vdW-DF2 that found a state over 0.1 eV lower (3% of a mean formation energy) in 6 of them, by at most 0.8 eV. The larger ones among them had had about 50 to 65 starts on PET-MAD, where later ones have 112."], "first_starts_that_became_something_else_on_PET-MAD": {"Hf([CH]1[CH][CH][CH]([CH]2[CH][CH][CH][CH]2)[CH]1)Cl*": 2}, "formation_energy_eV": {"reaction": "Hf(solid) + 10 CH4(g) + HCl(g) → HfCp2Cl* + 15.5 H2(g)", "rev-vdW-DF2": 6.57, "r²SCAN+rVV10": 7.67, "optB88-vdW": 6.42, "RPBE": 10.1, "range": "3.68 eV, 48% of their mean size (1.25 eV without RPBE)", "signs": "agree"}, "in_rev-vdW-DF2": {"bonded": "Hf to 3 Hf and 2 Si; C to 1 Hf (×3); H to 1 Hf; Cl to 1 Hf", "bonds_to_the_slab_Å": {"Hf1–Si(s)": [2.69, 2.72], "Hf1–Hf(s)": [3.31, 3.56, 3.72], "C6–Hf(s)": [2.85], "C8–Hf(s)": [2.64], "C18–Hf(s)": [2.65], "H19–Hf(s)": [2.22], "Cl22–Hf(s)": [2.58]}, "own_bonds_Å": {"Hf1–C2": 2.44, "C2–C4": 1.43, "C4–C6": 1.41, "C6–C8": 1.43, "C2–C10": 1.43, "C8–C10": 1.41, "Hf1–C12": 2.55, "Hf1–C14": 2.6, "C12–C14": 1.42, "Hf1–C16": 2.53, "C14–C16": 1.41, "Hf1–C18": 2.42, "C16–C18": 1.43, "Hf1–C20": 2.45, "C12–C20": 1.41, "C18–C20": 1.44, "Hf1–Cl22": 2.54}, "bader_charge_e": -0.19, "bader_charges_e": {"Hf1": 1.73, "C2": -0.27, "C4": -0.14, "C6": -0.15, "C8": -0.21, "C10": -0.05, "C12": -0.13, "C14": -0.12, "C16": -0.14, "C18": -0.32, "C20": -0.17, "Cl22": -0.7}, "work_function_eV": {"clean": 4.4, "with_it": 3.92}, "d_band_centre_of_the_bonded_atoms_when_clean_eV": 1.39, "largest_move_of_a_slab_atom_Å": 0.2, "wavenumbers_cm-1": "46 54 67 93 100 115 118 124 137 154 178 181 209 243 244 262 278 294 572 577 588 598 643 691 732 769 799 801 810 815 823 843 852 875 907 917 979 988 1002 1036 1039 1046 1052 1069 1102 1113 1215 1227 1324 1337 1343 1364 1399 1404 1411 1416 2670 3036 3060 3112 3119 3127 3130 3142 3146 3151", "poses_and_their_eV_above_it_on_the_structures_mesh": [["Hf to 3 Hf and 2 Si; C to 1 Hf (×3); H to 1 Hf; Cl to 1 Hf", 0.0], ["Hf to 1 Hf and 1 Si; Cl to 1 Hf", 0.0], ["Hf to 3 Hf and 2 Si; C to 1 Hf (×2); H to 1 Hf; Cl to 1 Hf", 0.02]], "structure_Å": "Hf1 0.00 0.00 1.79; C2 -1.74 -1.18 3.01; H3 -1.46 -0.48 3.80; C4 -2.98 -1.05 2.30; H5 -3.59 -0.15 2.28; C6 -3.40 -2.34 1.92; H7 -4.41 -2.60 1.62; C8 -2.39 -3.28 2.32; H9 -2.51 -4.37 2.32; C10 -1.39 -2.57 3.01; H11 -0.53 -3.02 3.49; C12 1.28 0.76 3.85; H13 0.91 1.61 4.43; C14 1.01 -0.61 4.11; H15 0.40 -0.99 4.92; C16 1.65 -1.39 3.12; H17 1.65 -2.47 3.04; C18 2.33 -0.50 2.23; H19 3.23 -0.79 1.63; C20 2.11 0.84 2.71; H21 2.53 1.74 2.27; Cl22 -1.27 2.14 2.30; Si(s) -0.09 0.36 -0.88; Hf(s) -2.64 -0.55 -0.78; Hf(s) -1.42 2.55 -0.24; Hf(s) 2.30 -1.01 -0.38; Si(s) -0.25 -2.01 -0.03; Hf(s) -2.25 -3.76 -0.28"}, "run_times": ["a search for a fragment's poses with the learned potential PET-MAD (118 atoms): 1,170 s on 16 vCPUs (AMD EPYC).", "relaxations with a learned potential, and not DFT (118 atoms): 32 s on one shared H100.", "rev-vdW-DF2 relaxation of a slab, 5 runs (96 to 118 atoms): 89 to 3,245 s each on 16 vCPUs (AMD EPYC, Intel Xeon).", "rev-vdW-DF2 single point on a slab, with a search for lower electronic states, 4 runs (96 to 118 atoms): 130 to 989 s each on 16 vCPUs (AMD EPYC, Intel Xeon).", "r²SCAN+rVV10 single point on a slab, with a search for lower electronic states, 2 runs (96 to 118 atoms): 327 to 512 s each on 16 vCPUs (Intel Xeon).", "optB88-vdW single point on a slab, with a search for lower electronic states, 2 runs (96 to 118 atoms): 138 to 145 s each on 16 vCPUs (Intel Xeon).", "RPBE single point on a slab, with a search for lower electronic states, 2 runs (96 to 118 atoms): 66 to 225 s each on 16 vCPUs (AMD EPYC, Intel Xeon).", "rev-vdW-DF2 force constants of an adsorbate by finite differences in the DFT code, 4 runs (118 atoms): 1,796 to 2,780 s each on 16 vCPUs (AMD EPYC, Intel Xeon)."]}